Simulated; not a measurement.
{"conductor": "NiAl (CsCl type)", "grain_boundary": "asymmetric 35.4° boundary (1 -4 1)/(-11 -4 5) (Σ27)", "guest": "Ni in place of Al", "series": ["Ni in place of Al at the asymmetric 35.4° boundary (1 -4 1)/(-11 -4 5) (Σ27) of NiAl (CsCl type)", "1.92 guests per nm² at the asymmetric 35.4° boundary (1 -4 1)/(-11 -4 5) (Σ27) of NiAl (CsCl type)"], "method_of_the_energies": "Plane-wave PAW DFT in our DFT code, at 0 K, without vibrations or spin–orbit coupling. The periodic cell has 278 atoms, and two boundaries about 16 Å apart, which an inversion makes alike. r²SCAN relaxed its atoms (to 0.015 eV/Å, on a coarser mesh, and without the program's test for saddles) and its third vector. The energies are single points on a mesh of 20 k-points in the whole zone, in a single layer along the normal, with a Gaussian smearing of 0.15 eV extrapolated to none, and with the search for lower electronic states on. Those in PBEsol and RPBE are on r²SCAN's structures, scaled evenly to each method's own bulk volume. The plane waves fade out smoothly around 480 eV in r²SCAN, 450 eV in PBEsol and 450 eV in RPBE. The segregation energy is the mean cost of moving a guest to the boundary from the perfect crystal, so a negative one favours the boundary. In the perfect crystal the guest is the same antisite, which needn't be the way in which the crystal takes up that excess. That cell is fixed, and has 144 sites and 84 k-points. Any of the host's formula units that are gained or lost count at the bulk's energy. The clean boundary has the same cutoffs and k-points.", "method_of_the_resistance": "Landauer transmission at zero bias between two semi-infinite perfect crystals, from plane-wave PAW DFT in our DFT code, in r²SCAN, PBEsol and LAK (the meta-GGA of Lebeda, Aschebrock and Kümmel), all on one structure. The junction's potential comes from a slab of 408 atoms, with about 15 Å or more of each crystal, k-points that span 38 Å or more, a Gaussian smearing of 0.1 eV and no search for lower electronic states. Each crystal's potential comes from a bulk run of its own. The plane waves fade out smoothly around 480 eV in r²SCAN, 360 eV in PBEsol and 570 eV in LAK. The conductance per area, G, is averaged over the electrons' energies at 300 K, with the atoms at rest, and is summed over 62 inequivalent k-points in r²SCAN, on a fixed mesh of 12×10. With G₁ and G₂ the perfect crystals' ballistic conductances, the specific resistance is 1/G − (1/G₁ + 1/G₂)/2, a formula that takes the arriving electrons' directions to be randomised. 1 fΩ m² is 10⁻¹⁵ Ω m². The junction is one boundary of the periodic cell, cut midway to the next on each side, and not relaxed again. The program's second, refined self-consistent run was left out.", "structure_found_by": "The clean boundary is the lowest that r²SCAN relaxed after a search on learned potentials. Each of its repeats was given 2 guests. 4 independent searches, and one more from their best, made 12,774 trials on the learned NEP89 and PET-MAD-XS, many with annealing, that varied the guests' places and the host's atoms. The learned PET-MAD ranked the best, and another learned potential annealed the lowest again. r²SCAN relaxed 18 candidates, and this is the lowest that ended soundly, as the relaxation's mesh ranked them. No larger repeat was tried, and the search kept the boundary to a layer about 10 Å thick. The host could rebuild, so the added resistance includes any change of the host's own form, and the segregation energy any gain that the clean boundary's search had missed. A guest here is one more Ni atom and one Al atom fewer, on no fixed site.", "tests": "For three lone O and C atoms at such boundaries in Ru and Cu, finer meshes at the boundary changed the segregation energy by at most 0.025 eV (2.5%). A finer sum over k-points, with 15 Å of each crystal in place of 11, changed the added resistance by at most 3% of itself. Thicker grains weren't tested with a guest. Without one, grains about 1.7 times as thick changed the resistance by 7% in MoSi2, by 4% in Cu and by under 2% in seven other conductors. On 15 ordered grain boundaries in 11 conductors, 25 Å of each crystal in the slab changed the resistance by at most 0.5%. As a second code, SIESTA with TBtrans repeated 21 of our smaller general boundaries and faults in PBEsol, on the same structures and by the same formula. Of those, 9 had guests, and all were drawn at random. Our DFT code's whole resistance differed from SIESTA's by a median 0.9%, and by at most 19%.", "lab_check": "We found no usable measurement of what a known amount of an impurity adds to a boundary's resistance. On elemental metals' clean boundaries this method missed its lab check, as in earlier studies, since real polycrystals resisted up to several times as much. These energies haven't been compared with measurements.", "geometry": {"chosen": "At random, from the boundaries with unlike planes on the two sides that fit a small periodic cell, are turned by over 15° and lie over 10° from a symmetric one, leaving out those near Σ3 to Σ11. It stands for a general boundary, but isn't a draw from a real film's.", "lower grain": {"plane": "(1 -4 1)", "along_x": "[-1 -1 -3]"}, "upper grain": {"plane": "(-11 -4 5)", "along_x": "[-1 -1 -3]"}, "disorientation_deg": 35.4, "that_smallest_equivalent_rotation's_axis_from_the_boundary's_normal_deg": 18, "sigma": 27, "largest_strain_of_either_grain_in_the_plane_percent": 0.0, "r²SCAN_lattice_constants_A": [2.864, 2.864, 2.864]}, "doubts": ["The added resistance includes any change of the host's own form, which wasn't told apart from the guests' effect."], "guests_per_nm2": 1.92, "Ni_atoms_beyond_the_formula's_per_nm2": 3.8, "segregation_energy_eV": {"r²SCAN": -0.73, "PBEsol": -0.71, "RPBE": -0.65}, "resistance": {"r²SCAN": {"specific_resistance_fOhm_m2": 0.792, "conductance_per_fOhm_m2": 0.5629, "perfect_crystal's_ballistic_conductance_per_fOhm_m2": {"lower grain": 1.0, "upper grain": 1.03}, "percent_of_channels_reflected": {"lower grain": 43.9, "upper grain": 45.3}, "percent_that_must_reflect_for_want_of_a_channel_at_the_same_wavevector_of_this_cell": {"lower grain": 4.0, "upper grain": 6.0}, "change_in_the_resistance_on_every_other_k_point_percent": 1.0}, "PBEsol": {"specific_resistance_fOhm_m2": 0.76, "conductance_per_fOhm_m2": 0.5743, "perfect_crystal's_ballistic_conductance_per_fOhm_m2": {"lower grain": 1.01, "upper grain": 1.03}, "percent_of_channels_reflected": {"lower grain": 43.0, "upper grain": 44.4}, "percent_that_must_reflect_for_want_of_a_channel_at_the_same_wavevector_of_this_cell": {"lower grain": 4.0, "upper grain": 6.0}, "change_in_the_resistance_on_every_other_k_point_percent": 1.4}, "LAK": {"specific_resistance_fOhm_m2": 0.849, "conductance_per_fOhm_m2": 0.5452, "perfect_crystal's_ballistic_conductance_per_fOhm_m2": {"lower grain": 1.0, "upper grain": 1.03}, "percent_of_channels_reflected": {"lower grain": 45.6, "upper grain": 47.0}, "percent_that_must_reflect_for_want_of_a_channel_at_the_same_wavevector_of_this_cell": {"lower grain": 3.0, "upper grain": 6.0}, "change_in_the_resistance_on_every_other_k_point_percent": 0.2}}, "its_range_across_methods_as_percent_of_their_mean": 11.1, "resistivity_that_one_such_boundary_across_a_line_every_10_nm_would_add_uOhm_cm": {"r²SCAN": 7.92, "PBEsol": 7.6, "LAK": 8.49}, "the_clean_boundary": {"r²SCAN_energy_J_m2": 1.37, "specific_resistance_fOhm_m2": {"r²SCAN": 0.696, "PBEsol": 0.668, "LAK": 0.742}}, "added_resistance": {"fOhm_m2": {"r²SCAN": 0.096, "PBEsol": 0.092, "LAK": 0.107}, "as_percent_of_the_clean": {"r²SCAN": 13.8, "PBEsol": 13.8, "LAK": 14.4}, "agreement": "Every method has the resistance rise.", "fOhm_m2_on_every_other_k_point": {"r²SCAN": 0.108, "PBEsol": 0.103, "LAK": 0.115}}, "the_boundary": {"about": "In r²SCAN, against the perfect crystal with as many atoms, so that the excess volume and the changes in pairs include the change of composition. An atom is disturbed if its dozen or so nearest neighbours lie, as a root mean square, over 0.25 Å from their places on either side, where one of the wrong element counts as missing. A guest's neighbours reach to 1.25 times its shortest bond to another element, allowing for the atoms' sizes.", "the_guest_in_the_bulk": {"sort": "in an atom's place", "neighbours_A": [["Ni", 2.5], ["Ni", 2.5], ["Ni", 2.5], ["Ni", 2.5], ["Ni", 2.5], ["Ni", 2.5], ["Ni", 2.5], ["Ni", 2.5], ["Al", 2.8], ["Al", 2.8], ["Al", 2.8], ["Al", 2.8], ["Al", 2.8], ["Al", 2.8]], "Voronoi_volume_A3": 11.7, "Bader_charge_e": -0.22}, "with_the_guests": {"repeat's_area_A2": 104.4, "excess_volume_A3_per_A2": 0.26, "disturbed_atoms_per_nm2": 53.6, "thickness_of_their_layer_A": 9.1, "change_in_pairs_within_2.67_A_per_nm2": {"Al–Al": 2.9, "Al–Ni": -41.2, "Ni–Ni": 24.0}, "shortest_distances_A": {"Al–Al": {"here": 2.63, "in_the_bulk": 2.86}, "Al–Ni": {"here": 2.27, "in_the_bulk": 2.48}, "Ni–Ni": {"here": 2.26, "in_the_bulk": 2.86}}, "roomiest_hole's_distance_to_its_atoms_A": {"here": 2.04, "in_the_bulk": 1.6}}, "clean": {"repeat's_area_A2": 104.4, "excess_volume_A3_per_A2": 0.37, "disturbed_atoms_per_nm2": 46.9, "thickness_of_their_layer_A": 7.2, "change_in_pairs_within_2.67_A_per_nm2": {"Al–Al": 3.8, "Al–Ni": -33.5, "Ni–Ni": 11.5}, "shortest_distances_A": {"Al–Al": {"here": 2.53, "in_the_bulk": 2.86}, "Al–Ni": {"here": 2.3, "in_the_bulk": 2.48}, "Ni–Ni": {"here": 2.3, "in_the_bulk": 2.86}}, "roomiest_hole's_distance_to_its_atoms_A": {"here": 2.04, "in_the_bulk": 1.6}}}, "structure": {"repeat_in_the_plane_A": [[9.498, 0.0, 0.0], [-4.3173, 10.99, 0.0]], "lower_crystal": {"fills_the_heights_below_A": -0.338, "vectors_A": [[1.7269, 3.6633, 0.0], [-7.7711, 3.6633, 0.0], [-2.5904, -1.0176, 0.675]], "atoms_A": [["Ni", 3.022, 0.814, 0.675], ["Al", 0.863, 1.832, 0.0]]}, "atoms_between_A": [["Al", 0.865, 1.832, -0.009], ["Ni", 5.601, 1.829, -0.005], ["Al", 2.59, 5.495, 0.0], ["Ni", -2.159, 5.495, 0.0], ["Ni", -0.421, 9.161, 0.005], ["Al", 4.316, 9.158, 0.009], ["Al", 0.005, 4.472, 0.662], ["Al", 7.763, 0.811, 0.671], ["Ni", 4.74, 4.471, 0.673], ["Al", 1.74, 8.146, 0.684], ["Ni", -3.018, 8.145, 0.694], ["Ni", 3.021, 0.822, 0.705], ["Al", 6.906, 3.452, 1.33], ["Ni", 2.16, 3.45, 1.348], ["Al", -0.852, 7.124, 1.353], ["Ni", -3.891, 10.788, 1.353], ["Al", 0.863, 10.788, 1.354], ["Ni", 3.899, 7.113, 1.373], ["Al", 6.061, 6.102, 2.015], ["Ni", -0.433, 2.442, 2.022], ["Ni", 1.322, 6.081, 2.027], ["Al", -1.723, 9.772, 2.028], ["Al", 4.303, 2.439, 2.035], ["Ni", 3.034, 9.778, 2.059], ["Ni", -1.287, 5.068, 2.674], ["Ni", 6.452, 1.442, 2.684], ["Al", 3.468, 5.06, 2.699], ["Ni", 0.443, 8.759, 2.708], ["Al", 5.183, 8.75, 2.717], ["Al", 1.706, 1.435, 2.722], ["Ni", 5.627, 4.058, 3.365], ["Al", 0.871, 4.048, 3.369], ["Al", 2.604, 7.733, 3.374], ["Al", 8.613, 0.439, 3.385], ["Ni", -2.148, 7.737, 3.401], ["Ni", 3.849, 0.421, 3.43], ["Al", 0.045, 6.697, 3.998], ["Ni", -3.047, 10.398, 4.01], ["Ni", 4.79, 6.684, 4.029], ["Al", 1.726, 10.402, 4.041], ["Al", 7.76, 3.038, 4.049], ["Ni", 2.998, 3.024, 4.093], ["Al", 6.93, 5.66, 4.699], ["Ni", 2.194, 5.649, 4.703], ["Al", 5.158, 2.066, 4.728], ["Al", -0.897, 9.369, 4.735], ["Ni", 3.887, 9.394, 4.745], ["Ni", 0.411, 2.073, 4.796], ["Ni", -0.438, 4.652, 5.341], ["Ni", 1.275, 8.398, 5.362], ["Al", 4.336, 4.639, 5.408], ["Ni", 7.251, 1.065, 5.435], ["Al", 6.099, 8.393, 5.454], ["Al", 2.544, 0.947, 5.535], ["Ni", -1.183, 7.21, 5.948], ["Al", 3.501, 7.321, 5.972], ["Ni", 4.754, 0.029, 5.989], ["Al", 9.387, 0.063, 6.037], ["Ni", 6.507, 3.637, 6.136], ["Al", 1.714, 3.666, 6.185], ["Ni", 5.642, 6.258, 6.64], ["Al", 0.916, 6.219, 6.687], ["Ni", 3.851, 2.627, 6.738], ["Al", 2.527, 10.082, 6.842], ["Al", -0.887, 2.673, 6.843], ["Ni", 4.656, 9.07, 7.325], ["Al", -0.193, 9.109, 7.391], ["Ni", 3.12, 5.319, 7.4], ["Ni", 1.124, 1.636, 7.421], ["Al", -1.638, 5.3, 7.486], ["Al", 5.854, 1.548, 7.505], ["Ni", -2.454, 8.071, 7.722], ["Ni", 2.105, 7.975, 7.734], ["Al", -2.77, 10.384, 7.969], ["Al", 5.313, 4.358, 8.155], ["Ni", 8.336, 0.56, 8.378], ["Ni", 0.974, 4.505, 8.529], ["Ni", 3.815, 0.422, 8.552], ["Ni", -0.255, 6.993, 8.57], ["Al", 4.434, 7.02, 8.577], ["Ni", 7.205, 2.962, 8.724], ["Al", 2.637, 2.579, 8.821], ["Al", 3.308, 9.351, 9.498], ["Ni", 0.913, 9.183, 9.517], ["Ni", 5.692, 8.942, 9.568], ["Al", -0.068, 2.601, 9.661], ["Al", -2.545, 6.879, 9.695], ["Ni", 2.078, 6.888, 9.716], ["Al", 3.332, 4.915, 9.852], ["Ni", -1.26, 4.867, 9.852], ["Ni", 4.788, 2.693, 9.856], ["Al", 6.005, 0.511, 10.012], ["Ni", 1.276, 0.585, 10.061], ["Al", -1.498, 9.48, 10.156], ["Ni", 5.627, 5.124, 10.67], ["Ni", 4.262, 7.416, 10.872], ["Al", 0.795, 5.288, 10.874], ["Ni", -0.375, 7.416, 10.897], ["Ni", 2.052, 3.161, 11.053], ["Al", 6.9, 3.135, 11.056], ["Al", 3.435, 1.059, 11.099], ["Ni", 8.186, 1.017, 11.105], ["Al", 5.115, 9.945, 11.567], ["Ni", 0.378, 9.999, 11.7], ["Al", 1.835, 7.983, 11.763], ["Ni", -2.948, 7.979, 11.815], ["Al", -1.772, 5.759, 12.016], ["Ni", 2.896, 5.749, 12.049], ["Al", 4.266, 3.637, 12.112], ["Ni", -0.476, 3.6, 12.123], ["Ni", 5.562, 1.515, 12.308], ["Al", 0.794, 1.516, 12.329], ["Ni", -2.152, 10.492, 12.558], ["Al", 2.587, 10.479, 12.627], ["Al", 5.134, 6.272, 12.953], ["Al", -0.872, 8.399, 12.981], ["Ni", 3.878, 8.431, 13.084], ["Ni", 0.404, 6.265, 13.149], ["Ni", 6.404, 4.112, 13.253], ["Al", 1.654, 4.109, 13.299], ["Ni", 2.963, 2.014, 13.437], ["Al", 7.722, 2.0, 13.468], ["Ni", 4.74, 10.93, 13.797], ["Al", -0.03, 10.966, 13.82], ["Al", -3.428, 8.872, 14.039], ["Ni", 1.307, 8.876, 14.069], ["Ni", -2.21, 6.73, 14.189], ["Al", 2.555, 6.738, 14.244], ["Ni", 3.836, 4.619, 14.339], ["Al", -0.922, 4.583, 14.384], ["Ni", 0.359, 2.474, 14.603], ["Al", 5.125, 2.503, 14.611], ["Al", 1.718, 0.435, 14.894], ["Ni", 6.46, 0.452, 14.927], ["Ni", -1.283, 9.345, 15.209], ["Al", 3.442, 9.35, 15.214], ["Ni", 4.744, 7.193, 15.316], ["Al", -0.04, 7.212, 15.358], ["Al", 5.98, 5.069, 15.49], ["Ni", 1.21, 5.079, 15.514], ["Al", 2.543, 2.985, 15.74], ["Ni", 7.291, 2.975, 15.741]], "upper_crystal": {"fills_the_heights_above_A": 15.902, "vectors_A": [[-9.498, 0.0, 0.0], [4.3173, -10.99, 0.0], [-3.4538, -2.103, 0.225]], "atoms_A": [["Ni", -0.462, 11.884, 16.014], ["Al", -2.621, 11.409, 14.889]]}}, "run_times": ["search for the boundary's low forms, on the learned potentials NEP89, PET-MAD-XS and PET-MAD, 5 runs: 6,729 to 6,778 s each on 32 vCPUs (AMD EPYC).", "anneals by molecular dynamics, and relaxations with a learned potential, and not DFT, 2 runs (278 to 282 atoms): 374 to 423 s each on one shared H100.", "r²SCAN relaxation of a form of the boundary, in our DFT code, 18 runs (278 to 282 atoms): 13 to 27 s each on one H100.", "r²SCAN relaxation of the guest in the perfect crystal, in our DFT code (144 atoms): 11 s on one H200.", "r²SCAN single point of the perfect supercell, in our DFT code, 2 runs (144 atoms): 7 to 46 s each on one H200.", "r²SCAN single point of the guest in the perfect crystal, in our DFT code (144 atoms): 65 s on one H200.", "PBEsol relaxation of the bulk, in our DFT code (2 atoms): 6 s on 16 vCPUs (AMD EPYC).", "PBEsol single point of the guest in the perfect crystal, in our DFT code (144 atoms): 34 s on one H200.", "PBEsol single point of the perfect supercell, in our DFT code (144 atoms): 32 s on one H200.", "RPBE relaxation of the bulk, in our DFT code (2 atoms): 6 s on 16 vCPUs (AMD EPYC).", "RPBE single point of the guest in the perfect crystal, in our DFT code (144 atoms): 36 s on one H200.", "RPBE single point of the perfect supercell, in our DFT code (144 atoms): 28 s on one H100.", "r²SCAN single point of the bicrystal with its guests, in our DFT code (278 atoms): 69 s on one H100.", "r²SCAN single points of the grains' perfect crystals, in our DFT code (2 atoms): 16 s on one H200.", "PBEsol single point of the bicrystal with its guests, in our DFT code (278 atoms): 40 s on one H100.", "PBEsol single points of the grains' perfect crystals, in our DFT code (2 atoms): 19 s on one H200.", "RPBE single point of the bicrystal with its guests, in our DFT code (278 atoms): 33 s on one H100.", "RPBE single points of the grains' perfect crystals, in our DFT code (2 atoms): 12 s on one H200.", "r²SCAN single point of the bicrystal, in our DFT code (278 atoms): 67 s on one H200.", "PBEsol single point of the bicrystal, in our DFT code (278 atoms): 30 s on one H200.", "RPBE single point of the bicrystal, in our DFT code (278 atoms): 32 s on one H200.", "r²SCAN transmission in our DFT code, 2 runs (408 atoms): 215 to 243 s each on one H100.", "PBEsol transmission in our DFT code, 2 runs (408 atoms): 169 to 174 s each on one H100.", "LAK transmission in our DFT code, 2 runs (408 atoms): 323 to 333 s each on one H100."]}